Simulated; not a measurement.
{"formula": "In2Se2S", "space_group": "I4_1md", "property": "surface energy and band edges", "of": {"face": "(1 1 2)", "terminations": ["half a plane of In, with S at 0.08 Å beneath it as cut", "half a plane of In, with Se at 0.18 Å beneath it as cut"]}, "method": {"name": "r²SCAN+rVV10 on a slab", "program": "dft"}, "notes": ["The cut leaves half of one plane on each side, and a face that ends in a whole plane can have very different values.", "The cut breaks 3.6 In–Se (2.60 to 2.65 Å) and 1.2 In–S (2.41 Å) bonds per nm², for the two new faces together.", "The slab's two sides differ, so its energy and stress are their means, and any pair of numbers is in the order of the terminations.", "The slab is bare and stoichiometric. A learned potential (PET-OMat) chose its cut and starting positions, from which r²SCAN+rVV10 relaxed it, with its middle held.", "The remaining notes are on the crystal's structure and ground state.", "The gap in r²SCAN+rVV10 is typically 20 to 30% too narrow, by our tests."], "caution": "Some of these results are doubtful; see the notes after them.", "structure": {"cell": {"a": 7.421, "c": 11.952}, "sites": [["In", "8b", 0, 0.2388, 0], ["Se", "8b", 0, 0.24, 0.2171], ["S", "4a", 0, 0, 0.6297]], "relaxed_in": "r²SCAN+rVV10", "starting_structure": "a calculated one from the Alexandria database", "slab": {"atoms": 50, "thickness_A": 19.7, "surface_cell": {"a": 7.95, "b": 10.5, "gamma": 90.0}}}, "values": {"mean_surface_energy_J_per_m2": null, "ionisation_energy_eV": null, "electron_affinity_eV": null}, "ground_state": {"method": "r²SCAN+rVV10", "program": "dft", "energy_above_hull_meV_per_atom": 86, "magnetic_order": "none"}, "notes_on_the_results": {"notes": ["More than 3.5 Å below the face, neighbouring atoms move 0.5 Å against each other as the slab relaxes, so it may no longer be a piece of this crystal. So its figures are unreliable, and none is given as a value."], "on_the_method": {"known_error": "None applies, since it gives no value."}}, "run_times": {"this_property": ["The learned potential PET-OMat, first guess at the structure, which DFT may not use (10 atoms): 9 s on 4 vCPUs (AMD EPYC).", "The learned potential PET-OMat, screening and relaxations of candidate slabs, 3 runs (at most 128 atoms): from 68 s (1 face) to 6.0 min (12 faces) on 16 vCPUs, summing to 9.0 min.", "r²SCAN+rVV10 relaxation in a fixed cell, 7 runs (cell with vacuum): from 56 s (30 atoms, 6 k-points, 8 steps) to 6.2 min (60 atoms, 15 k-points, 6 steps) on 16 vCPUs (AMD EPYC), summing to 23 min.", "r²SCAN+rVV10 single point, 18 runs: from 24 s (30 atoms, 9 k-points, cell with vacuum) to 8.8 min (60 atoms, 35 k-points, cell with vacuum) on 16 vCPUs (AMD EPYC), summing to 42 min.", "r²SCAN+rVV10 single point, 5 runs: from 15 s (10 atoms, 45 k-points) to 38 s (20 atoms, 24 k-points) on 4 vCPUs (AMD EPYC), summing to 1.9 min.", "r²SCAN+rVV10 single point with band energies, 2 runs (bands at 17 k-points, cell with vacuum): 4.7 min (50 atoms, 42 k-points) and 6.8 min (60 atoms, 35 k-points) on 16 vCPUs (AMD EPYC).", "r²SCAN+rVV10 single point with band energies (10 atoms, 3×3×3 k-mesh, bands at 1 k-point): 12 s on 4 vCPUs (AMD EPYC).", "HSE06 single point with band energies (10 atoms, 3×3×3 k-mesh, bands at 2 k-points): 30 s on 16 vCPUs (AMD EPYC).", "HSE06 single point (40 atoms, 6 k-points, cell with vacuum): 55 min on 16 vCPUs (AMD EPYC).", "Together these used 38 vCPU-hours.", "These runs were for 5 cuts of its faces together."]}}